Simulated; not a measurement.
{"formula": "YZrAs", "space_group": "P4/nmm", "property": "Bader charges", "method": {"name": "r²SCAN, with Bader's analysis of the density", "program": "our DFT code", "known_error": "In our tests on over 100 crystals, our DFT code's and VASP's mean charges of an element differed by 0.01 e in the median, and by about 0.3 e at most, in perchlorates, where our DFT code's match a calculation with all the electrons."}, "notes": ["A Bader charge is not an oxidation state: in a salt it's usually smaller, and in an alloy it also counts how the atoms share the space.", "Our own script averages the atoms' charges, and gives any maximum of the density on a bond between two like atoms of a non-metal or metalloid to those atoms.", "Electrons between the atoms, as in an electride, count as an atom's unless the density has a maximum there.", "The remaining notes are on the crystal's structure and ground state.", "r²SCAN can give a metal moments that are too large, or that the real one lacks, and can choose the wrong order."], "structure": {"origin_choice": 2, "cell": {"a": 4.112, "c": 7.961}, "sites": [["Y", "2c", 0.25, 0.25, 0.3586], ["Zr", "2a", 0.75, 0.25, 0], ["As", "2c", 0.25, 0.25, 0.7431]], "relaxed_in": "r²SCAN", "starting_structure": "a calculated one from the Alexandria database"}, "values": {"mean_charges_e": {"Y": 1.47, "Zr": 0.59, "As": -2.06}, "mean_basin_volumes_Å3": {"Y": 18.0, "Zr": 18.8, "As": 30.5}}, "ground_state": {"method": "r²SCAN", "program": "our DFT code", "energy_above_hull_meV_per_atom": 73, "magnetic_order": "ferromagnetic"}, "run_times": {"this_property": ["Our DFT code, r²SCAN single point with Bader charges (6 atoms, 648 k-points, spin-polarised): 1.9 min on 4 vCPUs (Intel Xeon)."]}}